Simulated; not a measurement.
{"formula": "MnRuRhAl", "space_group": "F-43m", "property": "plasma frequency and Fermi velocity", "method": {"name": "r²SCAN", "program": "The DFT code and BoltzTraP2 26.3.1", "known_error": "In our tests on 28 metals, its plasma frequencies missed the measured ones by 13% in the median and were mostly too high, most of all in the magnets Fe and FeSn, at 1.7 and 2.6 times the measured."}, "notes": ["BoltzTraP2 interpolated the bands from 213 irreducible k-points. The sums over the Fermi surface are at 300 K, without spin–orbit coupling, averaged over magnetic domains. The plasma frequency is Drude's, unscreened. All electrons are taken to have one mean free path λ, which isn't calculated. Correlations that make electrons heavier are left out.", "These are the figures of the magnetic order that is given, and can change much with that order.", "The remaining notes are on the crystal's structure and ground state.", "r²SCAN can give a metal moments that are too large, or that the real one lacks, and can choose the wrong order."], "caution": "The crystal's structure or ground state is in some doubt; see the notes after the results.", "values": {"plasma_frequency_eV": 3.66, "rms_fermi_velocity_1e5_m_per_s": 3.8, "resistivity_times_mean_free_path_1e-16_ohm_m2": 14.8}, "structure": {"cell": {"a": 5.982}, "sites": [["Mn", "4a", 0, 0, 0], ["Ru", "4c", 0.25, 0.25, 0.25], ["Rh", "4d", 0.75, 0.75, 0.75], ["Al", "4b", 0.5, 0.5, 0.5]], "relaxed_in": "r²SCAN", "starting_structure": "a calculated one from the Alexandria database"}, "ground_state": {"method": "r²SCAN", "program": "dft", "energy_above_hull_meV_per_atom": 8, "magnetic_order": "antiferromagnetic"}, "notes_on_the_results": {"notes": ["On their own k-mesh, these sums have 0.48 states per eV and atom at the Fermi level.", "The remaining notes are on the crystal's structure and ground state.", "In its magnetic order, a distortion shifts atoms by up to 0.01 Å, which is averaged out in the structure that is given."]}, "run_times": {"this_property": ["r²SCAN single point with band energies, 3 runs (8 atoms, 864 k-points, spin-polarised): from 15 s (bands at 98 k-points) to 27 s (bands at 320 k-points) on 16 vCPUs (AMD EPYC), summing to 64 s.", "BoltzTraP2, band interpolation and Boltzmann transport, 2 runs (8 atoms, 12 bands): 6 s (98 irreducible k-points) and 6 s (213 irreducible k-points) on 4 vCPUs (AMD EPYC).", "Together these used 18 vCPU-minutes."]}}